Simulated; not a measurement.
{"step": "RhCl(PF3)2* → RhCl(PF3)* + PF3*", "covered_by": "O*, 16 in the cell, or 10.2 a nm²", "face": "Rh(111)", "about": "Part of a network of reactions for the thermal atomic layer deposition of Rh on itself. The slab was cut from the crystal at rev-vdW-DF2's lattice (a = 3.811 Å), and is 6.6 Å thick, with its lowest 50% of atoms held. In rev-vdW-DF2's tests of this slab with Cl, CO and an adatom, a finer k-mesh than the energies' moved an energy of adsorption by up to 0.01 eV (0.6%), a wider cell (where the site was the same) by 0.04 eV (2.1%), and more held layers by 0.06 eV (3.0%), where the percentages are of those energies' mean size. The clean slab has no moment in rev-vdW-DF2, but r²SCAN+rVV10 has a magnetic state that is 3 meV an atom lower, which isn't used.", "method": "Plane-wave PAW DFT in our DFT code. rev-vdW-DF2 made the structures and vibrations, from starts that learned potentials proposed, and r²SCAN+rVV10, optB88-vdW and RPBE are single points on those structures. optB88-vdW is close kin to rev-vdW-DF2, so their agreement shows little. RPBE has no dispersion, so it binds large fragments too weakly, to the slab and to each other. A star marks what is adsorbed. Energies are electronic, with no zero-point energy unless they say so. PET-MAD ran with D3 dispersion. The slab is Rh100, with its lowest 50 atoms held, in a cell of 1.57 nm² by 25 Å, with a dipole correction. Its k-mesh is 2×2 shifted for structures and 3×3 for energies, which are extrapolated from a Gaussian smearing of 0.2 eV. Each energy had a search for lower electronic states. rev-vdW-DF2's also tested for a magnet, and the other methods have spin only where it found one. In a bond or a structure the slab's atoms are marked (s) and the layer's (l), and z is from the slab's highest atom under the layer alone. Atoms count as bonded within 1.22 times the sum of their covalent radii plus 0.1 Å, and hollows of different stacking aren't told apart. Wavenumbers are with the slab held still, so by the reduced mass the stretch of a bond to one of its atoms is too low, by up to about half where that atom is much the lighter. The layer is held still too, so the stretch of a heavy atom's bond to one of its light atoms can be several times too low. The layer's copies are spectators, and whatever the equation names is added to them. Every structure has that same count, which stay whole on the slab but are arranged anew, and its energy is taken against the layer alone, as its own search arranged it, which needn't be the lowest way. What is added can squeeze the spectators into the rest of a small cell, which can cost more than on a wide face at this coverage. Only a metal atom that is added, bare or in a complex, may bond to spectators, and not if one of its ligands is their like. Any other bond to one counts as another species, and so as another step. Whether such a layer would form, or last at a process's temperature, isn't tested here. Each reactant and product is at its lowest found, in a cell of its own with the whole layer. But RhCl(PF3)2* was sought by landing the free molecule, so a lower form may lie behind a barrier. A path may pass through such a form, and the values still count from the given one.", "the_layer_alone_in_rev-vdW-DF2": {"copies_by_their_bonds": {"O to 3 Rh": 16}}, "search": "The learned potential PET-MAD began 18 scans and 40 guesses with the bonds half made, tried tops in 112 further arrangements of the spectators, and refined the lowest. DFT tried 2 of its lowest paths, and a lower one may exist. Moves between sites, of the spectators too, are taken to be faster than the step.", "known_errors": ["Against 15 barriers of small molecules on Ru, Rh, Ir and NiAl, derived from measurements (three are those of functionals that match molecular beams, one of them RPBE), the mean absolute error was 0.41 eV (46% of the mean size) in rev-vdW-DF2, 0.50 (55%) in r²SCAN+rVV10, 0.35 (39%) in optB88-vdW and 0.16 (18%) in RPBE. On average rev-vdW-DF2 put the 7 from the gas 0.56 eV (77%) too low, the 5 splittings on the surface 0.29 eV (31%) too low and the 3 recombinations 0.28 eV (22%) too high. In rev-vdW-DF2, 29 differences between them of over 0.2 eV (0.87 on average) were 58% off, and 86% had the right sign. So rev-vdW-DF2 missed our pass mark (0.2 eV and 25%, with differences under 50% off and 85% right in sign). RPBE met it. Trends between faces are barely tested. No measured case had a halogen, a precursor or a large ligand, or was on Mo or a silicide.", "In all 26 whole reactions that were checked against tabulated enthalpies (of metal halides, carbonyls and RuO₄), all four methods put the way from the gaseous precursor to the film too far uphill, by a mean 1.6 to 1.9 eV a molecule (47% to 57% of the mean size). Their spread doesn't show this error, and how it's shared among the steps is unknown.", "That check is of clean faces. Among spectators only two values were checked, water's binding among O on Ru and CO's barrier to burning among O on Rh (with 0.44 of a layer, against the measured 0.5), and the mean absolute error was 0.18 eV (20% of the mean size) in rev-vdW-DF2, 0.33 (37%) in r²SCAN+rVV10, 0.18 (21%) in optB88-vdW and 0.27 (30%) in RPBE. These are too few for a pass.", "A lower arrangement may exist. A fragment that is no step's reactant has seldom had such a start.", "Of 161 random states and tops on covered faces, a search twice as long from another seed found one lower by over 0.1 eV for 29 (18%), by 1.12 eV at most, and only a higher one for 25. It found one for 1 of the 2 that had none.", "In 14 random cases with no spin in the narrower cells, VASP's r²SCAN+rVV10 gave the saddles' heights over their two ends within 0.008 eV of this program's on average (1.0% of their mean size), and 0.04 eV at worst."], "outcome": "The top is a saddle that was converged on DFT's forces, with a negative curvature along its mode. DFT relaxations from its two sides gave the structures before and after it. Those could stop at 0.05 eV/Å, so either may be a shelf and no true minimum.", "top_above_the_reactants_eV": {"covered": {"rev-vdW-DF2": 1.21, "r²SCAN+rVV10": 0.88, "optB88-vdW": 1.18, "RPBE": 1.56, "range": "0.68 eV, 56% of their mean size (0.33 eV without RPBE)"}, "clean": {"rev-vdW-DF2": 0.13, "r²SCAN+rVV10": 0.19, "optB88-vdW": 0.13, "RPBE": 0.08}}, "top_above_the_free_molecule_eV": {"covered": {"rev-vdW-DF2": -1.1, "r²SCAN+rVV10": -2.04, "optB88-vdW": -1.24, "RPBE": 1.44, "range": "3.48 eV, 239% of their mean size (0.94 eV without RPBE)", "signs": "differ, but only by RPBE's"}, "clean": {"rev-vdW-DF2": -3.2, "r²SCAN+rVV10": -3.67, "optB88-vdW": -3.27, "RPBE": -1.4}}, "rise_of_the_top_from_the_clean_face_eV": {"rev-vdW-DF2": 2.1, "r²SCAN+rVV10": 1.64, "optB88-vdW": 2.03, "RPBE": 2.85, "range": "1.21 eV, 56% of their mean size (0.46 eV without RPBE)", "signs": "agree"}, "entrance": "PET-MAD pressed the molecule through the layer onto the slab and lifted it off in several ways, and DFT relaxed only the highest point of the lowest one or two, with the height of its centre held and springs that keep its bonds from stretching far, which can raise it. A point whose layer then moved by over 0.8 Å is passed over, so the easiest way in may be lower. It lay 3.5 Å from the slab, and at 0.06 eV against the free molecule in rev-vdW-DF2. So no clear barrier over the gas was seen, but the potential may hide one further in.", "rates": {"about": "By transition-state theory, at kT/h over the highest in free energy of the top and the two sides, with no tunnelling, diffusion or count of equivalent paths. Where two fragments meet, a constant is per site, and is to be multiplied by both coverages. The adsorbate's atoms vibrate harmonically on a rigid slab, with imaginary modes and those under 50 cm⁻¹ raised to that, which understates the entropy of what is loosely bound. They leave out the layer's own vibrations and the entropy of its arrangements. The products apart have no energy here, so no rise to them is counted.", "°C": [200, 300, 400], "forward": {"rev-vdW-DF2_zero_point_change_to_the_top_eV": -0.02, "rev-vdW-DF2_prefactor_over_the_top_at_300_°C_per_s": "1.8e+12", "log10_rate_constant_per_s": {"rev-vdW-DF2": [-0.5, 1.8, 3.3], "r²SCAN+rVV10": [3.0, 4.7, 5.8], "optB88-vdW": [-0.1, 2.1, 3.6], "RPBE": [-4.2, -1.3, 0.7], "range": [7.2, 6.0, 5.1], "range_without_RPBE": [3.5, 2.9, 2.5]}}, "from_the_gas": {"about": "Of an ideal gas that is trapped at every collision, and then either leaves or takes this step, on 15 sites a nm². It assumes a free way to where the path begins, which may be a ready hole in the layer, so the real chance may be orders of magnitude lower.", "collisions_per_site_and_s_at_10_Pa": [4600.0, 4100.0, 3800.0], "log10_chance_per_collision_if_the_way_in_is_free": {"rev-vdW-DF2": [0.0, 0.0, 0.0], "r²SCAN+rVV10": [0.0, 0.0, 0.0], "optB88-vdW": [0.0, 0.0, 0.0], "RPBE": [-22.7, -19.8, -17.8], "range": [22.7, 19.8, 17.8], "range_without_RPBE": [0.0, 0.0, 0.0]}}}, "in_rev-vdW-DF2": {"apart": {"RhCl(PF3)2*": "Rh to 3 Rh; Cl to 1 Rh"}, "along_the_path": {"before": {"eV_against_the_top_on_the_structures_mesh": -0.09, "parting_Rh1–F9_Å": 2.32, "bonded": "Rh to 1 Rh; Cl to 1 Rh; P to 1 Rh; Rh to a spectator's O"}, "top": {"eV_against_the_top_on_the_structures_mesh": 0.0, "parting_Rh1–F9_Å": 2.85, "bonded": "Rh to 2 Rh; Cl to 1 Rh; P to 1 Rh; Rh to a spectator's O"}, "after": {"eV_against_the_top_on_the_structures_mesh": -0.18, "parting_Rh1–F9_Å": 3.44, "bonded": "Rh to 3 Rh; Cl to 1 Rh; P to 1 Rh; Rh to a spectator's O"}}, "at_the_top": {"bonds_to_the_slab_Å": {"Rh1–Rh(s)": [2.6, 2.91], "Cl2–Rh(s)": [2.41], "P8–Rh(s)": [2.19]}, "own_bonds_Å": {"Rh1–Cl2": 2.44, "Rh1–P4": 2.16, "F3–P4": 1.56, "P4–F5": 1.56, "P4–F6": 1.57, "F7–P8": 1.56, "P8–F9": 1.59, "P8–F10": 1.56}, "bader_charge_e": 0.37, "bader_charges_e": {"Rh1": 0.43, "Cl2": -0.4, "F3": -0.78, "P4": 2.54, "F5": -0.78, "F6": -0.78, "F7": -0.78, "P8": 2.5, "F9": -0.8, "F10": -0.78}, "work_function_eV": {"the_layer_alone": 6.56, "with_it": 6.08}, "wavenumbers_cm-1": "39i 38 55 56 69 77 90 104 126 162 171 179 188 190 192 217 223 262 341 348 359 369 486 492 771 832 846 851 861 877", "to_the_nearest_spectators_Å": ["Rh1–O(l) 1.93", "F7–O(l) 2.91", "P8–O(l) 2.96"], "structure_Å": "Rh1 0.00 0.00 2.10; Cl2 1.42 1.98 2.14; F3 -0.18 -3.11 3.11; P4 -0.76 -1.66 3.25; F5 -2.29 -1.95 3.22; F6 -0.58 -1.50 4.81; F7 4.55 -1.90 2.71; P8 3.44 -0.96 2.13; F9 2.25 -1.48 3.05; F10 3.79 0.32 2.96; Rh(s) 0.47 -0.91 -0.29; Rh(s) -0.89 1.43 -0.27; Rh(s) 1.74 1.46 -0.19; Rh(s) 3.11 -0.84 -0.03; O(l) -1.70 0.44 1.29; O(l) 5.78 -3.91 1.01; O(l) 5.70 0.60 1.06"}}, "doubts": ["Some of these results are doubtful; see the notes after them."], "notes_on_the_results": {"doubts": ["On PET-MAD 12 of 64 starts of RhCl(PF3)2* on the clean face broke up, so it may split as it lands. Its state is only the lowest that stayed whole."]}, "run_times": ["a search for a fragment's layers with the learned potential PET-MAD (133 atoms): 1,316 s on 16 vCPUs (AMD EPYC).", "anneals by molecular dynamics, and relaxations with a learned potential, and not DFT (116 atoms): 147 s on one shared H100.", "relaxations with a learned potential, and not DFT (116 atoms): 1 s on one shared H100.", "rev-vdW-DF2 relaxation of a slab in our DFT code, 4 runs (116 atoms): 80 to 96 s each on 16 vCPUs (AMD EPYC).", "rev-vdW-DF2 single point on a slab in our DFT code, with a search for lower electronic states, 4 runs (116 to 126 atoms): 46 to 1,257 s each on 16 vCPUs (AMD EPYC).", "a search for a fragment's poses with the learned potential PET-MAD (110 atoms): 782 s on 16 vCPUs (AMD EPYC).", "a search for a step's saddles with the learned potential PET-MAD, 2 runs (110 to 126 atoms): 2,114 to 2,930 s each on 16 vCPUs (AMD EPYC).", "a search for a fragment's poses among spectators with the learned potential PET-MAD (126 atoms): 2,231 s on 16 vCPUs (Intel Xeon).", "rev-vdW-DF2 search for a saddle and its ends in our DFT code, with the learned potential PET-MAD choosing the steps (126 atoms): 1,685 s on 16 vCPUs (Intel Xeon).", "r²SCAN+rVV10 single point on a slab in our DFT code, with a search for lower electronic states, 2 runs (116 to 126 atoms): 272 to 553 s each on 16 vCPUs (AMD EPYC).", "optB88-vdW single point on a slab in our DFT code, with a search for lower electronic states, 2 runs (116 to 126 atoms): 91 to 357 s each on 16 vCPUs (AMD EPYC, Intel Xeon).", "RPBE single point on a slab in our DFT code, with a search for lower electronic states, 2 runs (116 to 126 atoms): 90 to 91 s each on 16 vCPUs (AMD EPYC, Intel Xeon).", "rev-vdW-DF2 force constants of an adsorbate by finite differences in our DFT code, 2 runs (126 atoms): 1,263 to 1,332 s each on 16 vCPUs (AMD EPYC, Intel Xeon)."]}